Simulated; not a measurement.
{"formula": "NaTl4Br5", "space_group": "Immm", "property": "electric field gradients and quadrupole couplings", "method": {"name": "r²SCAN+rVV10", "program": "dft", "known_error": "In our tests on 74 crystals, 83 quadrupole couplings of various elements lay typically 10% from the measured ones, and within 25% four times in five, though small ones can be far off."}, "notes": ["The gradients are for atoms at rest. Vzz is the tensor's principal value of largest size. A coupling is the size of eQVzz/h, for the isotope's tabulated quadrupole moment Q (Stone, IAEA, INDC(NDS)-0833, 2021). A site's number counts its element's sites in the structure's order.", "Spin–orbit coupling is left out, which can move the gradients at and beside Tl. In our tests it moved some heavy elements' by next to nothing, and Bi's in Bi₂Se₃ by over half.", "We haven't compared a gradient at Tl1 and Tl2 with measurement, so the known error doesn't cover it.", "The remaining notes are on the crystal's structure and ground state.", "Without spin–orbit coupling, the gap in r²SCAN+rVV10 of a halide of Tl or Pb is typically about 10% too narrow.", "With spin–orbit coupling a gap in r²SCAN+rVV10 is usually too narrow, so it needn't be nearer the real one than the gap without."], "caution": "Some of these results are doubtful; see the notes after them.", "structure": {"cell": {"a": 4.424, "b": 6.481, "c": 23.561}, "sites": [["Na", "2a", 0, 0, 0], ["Tl", "4i", 0, 0, 0.192], ["Tl", "4i", 0, 0, 0.3998], ["Br", "2d", 0.5, 0, 0.5], ["Br", "4j", 0.5, 0, 0.0838], ["Br", "4j", 0.5, 0, 0.2929]], "relaxed_in": "r²SCAN+rVV10", "starting_structure": "a calculated one from the Alexandria database"}, "values": {"sites": {"Na": {"Vzz_1e21_V_per_m2": 0.63, "asymmetry": 0.54, "isotope": "23Na", "quadrupole_coupling_size_MHz": 1.58, "highest_NQR_line_MHz": 0.828}, "Tl1": {"Vzz_1e21_V_per_m2": 3.14, "asymmetry": 0.18}, "Tl2": {"Vzz_1e21_V_per_m2": 2.91, "asymmetry": 0.21}, "Br1": {"Vzz_1e21_V_per_m2": -3.82, "asymmetry": 0.83, "Vzz_axis": "along b (towards a neighbouring Na)", "isotope": "79Br", "quadrupole_coupling_size_MHz": 28.5, "highest_NQR_line_MHz": 15.8}, "Br2": {"Vzz_1e21_V_per_m2": 1.84, "asymmetry": 0.39, "Vzz_axis": "along b (towards a neighbouring Tl)", "isotope": "79Br", "quadrupole_coupling_size_MHz": 13.8, "highest_NQR_line_MHz": 7.05}, "Br3": {"Vzz_1e21_V_per_m2": -1.87, "asymmetry": 0.81, "Vzz_axis": "along a", "isotope": "79Br", "quadrupole_coupling_size_MHz": 14.0, "highest_NQR_line_MHz": 7.71}}}, "ground_state": {"method": "r²SCAN+rVV10", "program": "dft", "energy_above_hull_meV_per_atom": 38, "magnetic_order": "none"}, "notes_on_the_results": {"notes": ["By Löwdin's projections, Br1's p orbital along the axis of Vzz holds 1.90 electrons, and the two across it 1.77 each on average; Br2's p orbital along the axis of Vzz holds 1.79 electrons, and the two across it 1.85 each on average; Br3's p orbital along the axis of Vzz holds 1.80 electrons, and the two across it 1.78 each on average. These counts move charge from anions to cations, so they compare only between sites with like neighbours, and to about 0.03 electron. In our tests an imbalance of under 0.2 electron followed the gradient poorly.", "Where the asymmetry is near 1, Vzz's sign and axis say little."]}, "run_times": {"this_property": ["r²SCAN+rVV10 single point with electric field gradients (10 atoms, 120 k-points): 26 s on 4 vCPUs (Intel Xeon).", "r²SCAN+rVV10 single point (10 atoms, 120 k-points): 44 s on 4 vCPUs (Intel Xeon).", "Together these used 4.7 vCPU-minutes."]}}